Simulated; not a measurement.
{"formula": "Sr2Ir3PdSb4", "space_group": "P-4m2", "property": "relaxed structure and formation energy", "method": {"name": "r²SCAN", "program": "our DFT code", "known_error": "On compounds other than oxides and halides in our tests, it missed measured formation enthalpies by 0.06 eV per atom and volumes by 1.6% on average. Its competing phases and elements may have used any of our builds. Put on one zero, their energies agreed within 0.13 meV per atom in nine of ten, but about one magnetic run in fifty ended in another state."}, "notes": ["A learned potential took the relaxation's first steps, and DFT finished it. No distortion of lower symmetry was looked for, except any that an order of spins or orbitals brings, so the crystal may be unstable against one.", "The values with spin–orbit coupling rest on a further run, with no atom moved. All the others leave it out. In our tests on six compounds, our DFT code and VASP differed by 0.01 eV per atom on average in the coupling's effect on the formation energy.", "The hull is built from a list of measured and predicted phases of these elements, in the same method. Most of those were relaxed by a learned potential and then loosely by DFT, which in a few left the potential's cell as it was.", "In our tests the cohesive energies of 22 transition metals missed by 0.4 eV per atom on average, and a compound carries its elements' errors in proportion.", "The states at the Fermi level are averaged over about 0.1 eV.", "A label such as Ir1 counts that element's sites, in the structure's order.", "Our list of phases has no other structure of this formula, so none was compared."], "values": {"formation_energy_eV_per_atom": -0.656, "energy_above_hull_meV_per_atom": 17, "cohesive_energy_eV_per_atom": 4.58, "band_gap_eV": 0.0, "states_at_fermi_level_per_eV_per_atom": 0.49, "unenhanced_sommerfeld_coefficient_mJ_per_K2_per_mol_of_atoms": 1.14, "density_g_per_cm3": 9.94, "volume_Å3_per_atom": 22.47, "magnetic_order": "none", "formation_energy_with_spin_orbit_eV_per_atom": -0.641, "band_gap_with_spin_orbit_eV": 0.0, "states_at_fermi_level_with_spin_orbit_per_eV_per_atom": 0.47, "dimensions_of_bonding": 3, "is_polar": false, "nearest_neighbours_Å": {"Ir–Sb": 2.61, "Pd–Sb": 2.68, "Sr–Ir": 3.48}, "neighbours": {"Sr": "6 Ir (2 at 3.48 and 4 at 3.56 Å), 2 Pd at 3.48 Å and 8 Sb (4 at 3.49 and 4 at 3.52 Å) [1 more Sb at 3.91 Å]", "Ir1": "4 Sb at 2.68 Å, 4 Pd at 3.29 Å and 4 Sr at 3.48 Å", "Ir2": "5 Sb (1 at 2.61 and 4 at 2.64 Å) and 4 Sr at 3.56 Å", "Pd": "4 Sb at 2.68 Å, 4 Ir at 3.29 Å and 4 Sr at 3.48 Å", "Sb1 and Sb2": "4 Ir at 2.64 Å, 4 Sb at 3.29 Å and 4 Sr at 3.49 Å", "Sb3": "3 Ir (1 at 2.61 and 2 at 2.68 Å), 2 Pd at 2.68 Å and 4 Sr at 3.52 Å [1 more Sr at 3.91 Å]"}, "lowest_mixture_of_other_formulas": [{"formula": "IrSb2", "space_group": "P2_1/c", "share_of_atoms": 0.33, "formation_energy_eV_per_atom": -0.434, "structure_is_from": "the Materials Project"}, {"formula": "SrPdSb", "space_group": "P-6m2", "share_of_atoms": 0.3, "formation_energy_eV_per_atom": -1.013, "structure_is_by_analogy": true}, {"formula": "Ir", "share_of_atoms": 0.19}, {"formula": "Sr5Sb4", "space_group": "Cmce", "share_of_atoms": 0.18, "formation_energy_eV_per_atom": -1.251, "structure_is_by_analogy": true}], "energy_above_that_mixture_meV_per_atom": 17}, "structure": {"cell": {"a": 4.655, "c": 10.369}, "sites": [["Sr", "2g", 0, 0.5, 0.2489], ["Ir", "1a", 0, 0, 0], ["Ir", "2g", 0, 0.5, 0.6196], ["Pd", "1b", 0.5, 0.5, 0], ["Sb", "1c", 0.5, 0.5, 0.5], ["Sb", "1d", 0, 0, 0.5], ["Sb", "2g", 0, 0.5, 0.8714]], "relaxed_in": "r²SCAN", "before_relaxation": {"source": "a calculated one from the Alexandria database", "space_group": "P-4m2", "cell": {"a": 4.665, "c": 10.53}, "sites": [["Sr", "2g", 0, 0.5, 0.2481], ["Ir", "1a", 0, 0, 0], ["Ir", "2g", 0, 0.5, 0.6211], ["Pd", "1b", 0.5, 0.5, 0], ["Sb", "1c", 0.5, 0.5, 0.5], ["Sb", "1d", 0, 0, 0.5], ["Sb", "2g", 0, 0.5, 0.8708]]}}, "notes_on_the_results": {"notes": ["The formation energy is relative to fcc Sr (ferromagnetic in r²SCAN, unlike the real metal; the moments lower that metal by about 8 meV per Sr atom), fcc Ir, fcc Pd (ferromagnetic in r²SCAN, unlike the real metal; the moments lower that metal by about 10 meV per Pd atom) and rhombohedral Sb.", "No lower state came from starting with parallel or opposed spins. The first, coarse run had moments, which died in the relaxation."]}, "run_times": {"relaxation_and_ground_state": ["The learned potential PET-MAD, first guess at the structure, which DFT may not use (10 atoms): 11 s on 4 vCPUs (AMD EPYC).", "Our DFT code, r²SCAN single point, 8 runs: from 13 s (10 atoms, 144 k-points, light settings) to 75 s (20 atoms, 72 k-points, spin-polarised, light settings) on 4 vCPUs (AMD EPYC), summing to 4.3 min.", "Our DFT code, r²SCAN single point (20 atoms, 72 k-points, spin-polarised, light settings): 26 s on 16 vCPUs (AMD EPYC).", "Our DFT code, r²SCAN relaxation, 3 runs (10 atoms): from 17 s (384 k-points, 4 steps) to 30 s (192 k-points, spin-polarised, 5 steps) on 16 vCPUs (AMD EPYC), summing to 75 s.", "Our DFT code, r²SCAN single point with band energies (10 atoms, 196 k-points, bands at 121 k-points): 17 s on 16 vCPUs (AMD EPYC).", "Our DFT code, r²SCAN single point with density of states (10 atoms, 147 k-points, 1,176-point k-mesh for the density of states): 15 s on 16 vCPUs (AMD EPYC).", "Our DFT code, r²SCAN+SOC single point with density of states (10 atoms, 147 k-points, 1,176-point k-mesh for the density of states): 47 s on 16 vCPUs (AMD EPYC).", "Together these used 66 vCPU-minutes."]}}